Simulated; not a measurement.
{"step": "cyclo[C(CH2CH3)CH2CH2CH2CH2CH]* → cyclo[C(CH2CH3)CH2CH2CH2CHCH]* + H*", "face": "Mo(321)", "about": "Part of a network of reactions for the thermal atomic layer deposition of Mo on itself. The slab was cut from the crystal at rev-vdW-DF2's lattice (a = 3.149 Å), and is 8.2 Å thick, with its lowest 45% of atoms held. It has narrow (110) terraces, between close-packed steps. In rev-vdW-DF2's tests of this slab with Cl, CO and an adatom, a finer k-mesh than the energies' moved an energy of adsorption by up to 0.02 eV (0.9%), a wider cell (where the site was the same) by 0.010 eV (0.5%), and more held layers by 0.007 eV (0.4%), where the percentages are of those energies' mean size.", "method": "Plane-wave PAW DFT in our DFT code. rev-vdW-DF2 made the structures and vibrations, from starts that learned potentials proposed, and r²SCAN+rVV10, optB88-vdW and RPBE are single points on those structures. optB88-vdW is close kin to rev-vdW-DF2, so their agreement shows little, and RPBE has no dispersion, so it binds large fragments too weakly. A star marks what is adsorbed. Each fragment is alone in its cell on a clean face, where a film that grows is crowded and rough. Energies are electronic, with no zero-point energy unless they say so. The slab is Mo66, with its lowest 30 atoms held, in a cell of 1.11 nm² by 27.5 Å, with a dipole correction. Its k-mesh is 2×2 shifted for structures and 3×3 for energies, which are extrapolated from a Gaussian smearing of 0.2 eV. Each energy had a search for lower electronic states. rev-vdW-DF2's also tested for a magnet, and the other methods have spin only where it found one. Wavenumbers are with the slab held still, so by the reduced mass the stretch of a bond to one of its atoms is too low, by up to about half where that atom is much the lighter. Reactants and products are each at their lowest found, and apart, from runs that aren't among those timed here. Free molecules and solids were relaxed in rev-vdW-DF2 too, in cells and meshes of their own, and each method has one cutoff for them and the slab. Atoms count as bonded within 1.22 times the sum of their covalent radii plus 0.1 Å, and hollows of different stacking aren't told apart.", "search": "The learned potential PET-MAD began 18 scans and 40 guesses with the bonds half made, and refined the lowest, which it also tried at 24 other places. Another learned potential climbed from 32 copies of the lowest tops. DFT tried 4 of the lowest paths, and a lower one may exist. Moves between sites and conformers are taken to be faster than the step. One calculator jumped between all these structures, which is the likely cause of any warning on its trajectory's energy.", "known_errors": ["Against 15 barriers of small molecules on Ru, Rh, Ir and NiAl, derived from measurements (three are those of functionals that match molecular beams, one of them RPBE), the mean absolute error was 0.41 eV (46% of the mean size) in rev-vdW-DF2, 0.50 (55%) in r²SCAN+rVV10, 0.35 (39%) in optB88-vdW and 0.16 (18%) in RPBE. On average rev-vdW-DF2 put the 7 from the gas 0.56 eV (77%) too low, the 5 splittings on the surface 0.29 eV (31%) too low and the 3 recombinations 0.28 eV (22%) too high. In rev-vdW-DF2, 29 differences between them of over 0.2 eV (0.87 on average) were 58% off, and 86% had the right sign. So rev-vdW-DF2 missed our pass mark (0.2 eV and 25%, with differences under 50% off and 85% right in sign). RPBE met it. Trends between faces are barely tested. No measured case had a halogen, a precursor or a large ligand, or was on Mo or a silicide.", "A random 162 steps were searched again on PET-MAD alone, about three times as hard and from another seed. In rev-vdW-DF2 its top was over 0.1 eV lower (about 14% of a typical barrier) in 24, and that much higher in 11. Only 10 of the lower ones were converged saddles that lead to the products, and those were at most 0.5 eV lower.", "As a test of the program alone, VASP made r²SCAN+rVV10 single points on the same structures for 1099 steps of smaller fragments without spin. Its barriers differed from our DFT code's by a mean 0.004 eV (0.6% of their mean size), and by at most 0.03."], "outcome": "The top is a saddle that was converged on DFT's forces, with a negative curvature along its mode. DFT relaxations from its two sides gave the structures before and after it. Those could stop at 0.05 eV/Å, so either may be a shelf and no true minimum.", "top_above_the_reactants_eV": {"rev-vdW-DF2": 0.25, "r²SCAN+rVV10": 0.25, "optB88-vdW": 0.3, "RPBE": 0.33, "range": "0.08 eV, 28% of their mean size (0.05 eV without RPBE)"}, "top_above_the_free_molecule_eV": {"rev-vdW-DF2": -1.67, "r²SCAN+rVV10": -2.02, "optB88-vdW": -1.6, "RPBE": -0.02, "range": "2.00 eV, 151% of their mean size (0.42 eV without RPBE)", "signs": "too near zero to tell"}, "reaction_energy_eV": {"rev-vdW-DF2": -0.83, "r²SCAN+rVV10": -0.9, "optB88-vdW": -0.8, "RPBE": -0.83, "range": "0.10 eV, 12% of their mean size (0.10 eV without RPBE)", "signs": "agree"}, "rates": {"about": "By transition-state theory, at kT/h over the highest in free energy of the top and the two sides, with no tunnelling, diffusion or count of equivalent paths. Where two fragments meet, a constant is per site, and is to be multiplied by both coverages. The adsorbate's atoms vibrate harmonically on a rigid slab, with imaginary modes and those under 50 cm⁻¹ raised to that, which understates the entropy of what is loosely bound.", "°C": [200, 300, 400], "forward": {"rev-vdW-DF2_zero_point_change_to_the_top_eV": -0.15, "rev-vdW-DF2_prefactor_over_the_top_at_300_°C_per_s": "8.7e+12", "log10_rate_constant_per_s": {"rev-vdW-DF2": [11.8, 12.0, 12.2], "r²SCAN+rVV10": [11.8, 12.0, 12.2], "optB88-vdW": [11.2, 11.6, 11.9], "RPBE": [11.0, 11.4, 11.7], "range": [0.8, 0.6, 0.5], "range_without_RPBE": [0.6, 0.4, 0.3]}}, "backward": {"rev-vdW-DF2_zero_point_change_to_the_top_eV": -0.02, "rev-vdW-DF2_prefactor_over_the_top_at_300_°C_per_s": "4.8e+12", "log10_rate_constant_per_s": {"rev-vdW-DF2": [1.3, 3.3, 4.7], "r²SCAN+rVV10": [0.5, 2.7, 4.2], "optB88-vdW": [1.1, 3.1, 4.6], "RPBE": [0.5, 2.7, 4.2], "range": [0.8, 0.6, 0.5], "range_without_RPBE": [0.8, 0.6, 0.5]}}, "from_the_gas": {"about": "Of an ideal gas that is trapped at every collision, and then either leaves or takes this step, on 15 sites a nm².", "collisions_per_site_and_s_at_10_Pa": [7700.0, 7000.0, 6400.0], "log10_chance_per_collision": {"rev-vdW-DF2": [0.0, 0.0, 0.0], "r²SCAN+rVV10": [0.0, 0.0, 0.0], "optB88-vdW": [0.0, 0.0, 0.0], "RPBE": [-3.7, -3.9, -4.1], "range": [3.7, 3.9, 4.1], "range_without_RPBE": [0.0, 0.0, 0.0]}}}, "in_rev-vdW-DF2": {"apart": {"cyclo[C(CH2CH3)CH2CH2CH2CH2CH]*": "C to 1 Mo (×2); C to 2 Mo; H to 1 Mo", "cyclo[C(CH2CH3)CH2CH2CH2CHCH]*": "C to 1 Mo (×2); H to 1 Mo; C to 2 Mo (×2)", "H*": "H to 2 Mo"}, "along_the_path": {"before": {"eV_against_the_top_on_the_structures_mesh": -0.2, "parting_C11–H12_Å": 1.18, "bonded": "C to 1 Mo (×2); C to 2 Mo; H to 1 Mo"}, "top": {"eV_against_the_top_on_the_structures_mesh": 0.0, "parting_C11–H12_Å": 1.53, "bonded": "C to 1 Mo (×2); C to 2 Mo; H to 1 Mo"}, "after": {"eV_against_the_top_on_the_structures_mesh": -0.6, "parting_C11–H12_Å": 2.57, "bonded": "C to 1 Mo (×3); H to 1 Mo; C to 2 Mo; H to 3 Mo"}}, "at_the_top": {"bonds_to_the_slab_Å": {"C8–Mo(s)": [2.16], "C9–Mo(s)": [2.35, 2.45], "C11–Mo(s)": [2.37], "H12–Mo(s)": [1.81]}, "own_bonds_Å": {"C1–C5": 1.53, "C5–C8": 1.53, "C8–C9": 1.51, "C9–C11": 1.47, "C11–C14": 1.53, "C14–C17": 1.52, "C8–C20": 1.53, "C17–C20": 1.52}, "bader_charge_e": -0.79, "bader_charges_e": {"C1": -0.05, "C5": 0.05, "C8": -0.23, "C9": -0.29, "C11": -0.12, "C14": 0.05, "C17": 0.05, "C20": 0.04}, "work_function_eV": {"clean": 4.45, "with_it": 3.68}, "d_band_centre_of_the_bonded_atoms_when_clean_eV": -0.15, "largest_move_of_a_slab_atom_Å": 0.13, "wavenumbers_cm-1": "953i 53 65 102 130 132 148 196 234 269 309 338 371 409 442 476 509 598 645 710 765 809 841 853 902 905 952 994 1011 1021 1043 1072 1093 1101 1128 1153 1184 1230 1247 1256 1291 1297 1304 1312 1329 1337 1378 1411 1414 1417 1423 1484 1719 2677 2729 2826 2846 2861 2903 2938 2939 2940 2966 2978 2981 2998", "structure_Å": "C1 0.00 0.00 2.60; H2 -0.20 0.73 3.40; H3 -0.93 -0.59 2.50; H4 0.19 0.65 1.70; C5 1.22 -0.88 2.88; H6 2.12 -0.37 2.50; H7 1.36 -0.98 3.98; C8 1.13 -2.29 2.28; C9 2.48 -2.93 2.08; H10 3.33 -2.24 2.21; C11 2.78 -4.32 2.45; H12 3.32 -5.30 1.41; H13 3.71 -4.41 3.02; C14 1.65 -5.17 3.01; H15 1.75 -5.16 4.12; H16 1.76 -6.23 2.70; C17 0.26 -4.66 2.67; H18 -0.51 -5.25 3.19; H19 0.04 -4.83 1.58; C20 0.11 -3.17 3.00; H21 -0.91 -2.84 2.78; H22 0.26 -3.06 4.10; Mo(s) 1.17 -2.26 0.12; Mo(s) 3.15 -4.04 0.12"}}, "notes": ["No barrier was sought between the gas and its adsorbed state."], "run_times": ["a search for a fragment's poses with the learned potential PET-MAD (88 atoms): 527 s on 16 vCPUs (AMD EPYC).", "a search for a step's saddles with the learned potential PET-MAD (88 atoms): 880 s on 16 vCPUs (Intel Xeon).", "rev-vdW-DF2 search for a saddle and its ends in our DFT code, with the learned potential PET-MAD choosing the steps, 2 runs (88 atoms): 485 to 2,201 s each on 16 vCPUs (AMD EPYC, Intel Xeon).", "rev-vdW-DF2 relaxation of a slab in our DFT code (66 atoms): 29 s on 16 vCPUs (AMD EPYC).", "rev-vdW-DF2 single point on a slab in our DFT code, with a search for lower electronic states, 3 runs (66 to 88 atoms): 27 to 922 s each on 16 vCPUs (AMD EPYC, Intel Xeon).", "r²SCAN+rVV10 single point on a slab in our DFT code, with a search for lower electronic states, 2 runs (66 to 88 atoms): 185 to 456 s each on 16 vCPUs (AMD EPYC, Intel Xeon).", "optB88-vdW single point on a slab in our DFT code, with a search for lower electronic states, 2 runs (66 to 88 atoms): 40 to 265 s each on 16 vCPUs (AMD EPYC, Intel Xeon).", "RPBE single point on a slab in our DFT code, with a search for lower electronic states, 2 runs (66 to 88 atoms): 35 to 51 s each on 16 vCPUs (AMD EPYC).", "searches for saddles and their ends with a learned potential, and not DFT (88 atoms): 23 s on one shared H100.", "rev-vdW-DF2 force constants of an adsorbate by finite differences in our DFT code, 4 runs (88 atoms): 463 to 1,378 s each on 16 vCPUs (AMD EPYC, Intel Xeon)."]}